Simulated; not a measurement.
{"formula": "KAuS3", "space_group": "C2/c", "property": "relaxed structure and formation energy", "method": {"name": "r²SCAN+rVV10", "program": "dft"}, "notes": ["The values with spin–orbit coupling rest on a further run, with no atom moved. All the others leave it out.", "The hull is built from a list of measured and predicted phases of these elements, in the same method. Most of those were relaxed by a learned potential and then loosely by DFT, which in a few left the potential's cell as it was.", "In our tests the cohesive energies of 22 transition metals missed by 0.4 eV per atom on average, and a compound carries its elements' errors in proportion.", "A label such as S1 counts that element's sites, in the structure's order.", "The formation energy is relative to bcc K, fcc Au and orthorhombic S₈.", "The gap in r²SCAN+rVV10 is typically 20 to 30% too narrow, by our tests."], "structure": {"cell": {"a": 6.323, "b": 11.765, "c": 7.093, "beta": 103.5}, "sites": [["K", "4e", 0, 0.1504, 0.25], ["Au", "4e", 0, 0.4269, 0.25], ["S", "4e", 0, 0.8087, 0.25], ["S", "8f", 0.2356, 0.0849, 0.9223]], "relaxed_in": "r²SCAN+rVV10", "before_relaxation": {"source": "a calculated one, made by putting other elements into a structure from the Materials Project or the Crystallography Open Database and relaxing it with the learned potential PET-OMat", "space_group": "C2/c", "cell": {"a": 6.568, "b": 12.72, "c": 7.099, "beta": 104.01}, "sites": [["K", "4e", 0, 0.1401, 0.25], ["Au", "4e", 0, 0.4128, 0.25], ["S", "4e", 0, 0.8144, 0.25], ["S", "8f", 0.2368, 0.0888, 0.9141]]}}, "values": {"formation_energy_eV_per_atom": -0.505, "energy_above_hull_meV_per_atom": 52, "cohesive_energy_eV_per_atom": 3.3, "band_gap_eV": 2.03, "gap_is_direct": false, "least_direct_gap_eV": 2.2, "density_g_per_cm3": 4.3, "volume_Å3_per_atom": 25.65, "magnetic_order": "none", "formation_energy_with_spin_orbit_eV_per_atom": -0.499, "band_gap_with_spin_orbit_eV": 2.01, "least_direct_gap_with_spin_orbit_eV": 2.16, "dimensions_of_bonding": 3, "is_polar": false, "nearest_neighbours_Å": {"S–S": 2.1, "Au–S": 2.29, "K–S": 3.14}, "neighbours": {"K": "8 S at 3.14 to 3.67 Å and 1 Au at 3.25 Å [2 more S at 3.87 Å]", "Au": "4 S (2 at 2.29 and 2 at 3.14 Å, the nearest two 173° apart) [AuS₄, with angles of 88, 96, 107 and 173°; 2 more S at 3.45 Å]", "S1": "2 S at 2.10 Å (107° apart) and 4 K (2 at 3.58 and 2 at 3.67 Å)", "S2": "1 S at 2.10 Å, 2 Au at 2.29 and 3.14 Å and 2 K at 3.14 and 3.24 Å"}, "shortest_distances_of_other_pairs_Å": {"Au–Au": 3.94}, "lowest_mixture_of_other_formulas": [{"formula": "KAuS2", "space_group": "P4/mbm", "share_of_atoms": 0.533, "formation_energy_eV_per_atom": -0.692, "structure_is_by_analogy": true}, {"formula": "K3AuS13", "space_group": "P2/c", "share_of_atoms": 0.378, "formation_energy_eV_per_atom": -0.477, "structure_is_by_analogy": true}, {"formula": "AuS", "space_group": "C2/m", "share_of_atoms": 0.089, "formation_energy_eV_per_atom": -0.089, "structure_is_from": "our own calculations"}], "energy_above_that_mixture_meV_per_atom": 52}, "notes_on_the_results": {"notes": ["DFT reaches this structure both by itself and after a learned potential has taken the relaxation's first steps. No distortion of lower symmetry was looked for, except any that an order of spins or orbitals brings, so the crystal may be unstable against one.", "Through its 4 S, Au shares edges with 2 Au. That count leaves out K.", "Another structure of this formula, one from Alexandria in space group P-1, is level with the crystal, and has nearly the same volume.", "No moments survive from a start with parallel spins.", "The band gap is indirect, from a point near k = (0.21, 1, 0.25) to a point near k = (0.48, 0.03, −0.18). The least direct gap lies at a point near k = (0.38, 0.95, −0.45). Here k is in the reciprocal axes of the conventional cell."], "on_the_method": {"known_error": "On compounds with a large volume per atom in our tests, it missed measured formation enthalpies by 0.06 eV per atom and volumes by 1.7% on average. Its competing phases and elements may have used any of our builds. Put on one zero, their energies agreed within 0.13 meV per atom in nine of ten, but about one magnetic run in fifty ended in another state."}}, "run_times": {"relaxation_and_ground_state": ["The learned potential PET-MAD, first guess at the structure, which DFT may not use (10 atoms): 8 s on 4 vCPUs (AMD EPYC).", "r²SCAN+rVV10 single point, 3 runs (10 atoms): from 9 s (30 k-points) to 16 s (36 k-points, spin-polarised) on 4 vCPUs (Intel Xeon), summing to 39 s.", "r²SCAN+rVV10 single point (10 atoms, 160 k-points): 6 s on 16 vCPUs (Intel Xeon).", "r²SCAN+rVV10 relaxation (10 atoms, 36 k-points, 8 steps): 5 s on 16 vCPUs (AMD EPYC).", "r²SCAN+rVV10 relaxation, 2 runs (10 atoms, 3×3×3 k-mesh): 11 s (2 steps) and 14 s (6 steps) on 4 vCPUs (Intel Xeon).", "r²SCAN+rVV10 single point with band energies, 2 runs (10 atoms, 36 k-points): 5 s (bands at 109 k-points) and 9 s (bands at 105 k-points) on 16 vCPUs.", "r²SCAN+rVV10 single point with band energies (10 atoms, 36 k-points, bands at 34 k-points): 16 s on 4 vCPUs (Intel Xeon).", "r²SCAN+rVV10+SOC single point with band energies (10 atoms, 30 k-points, bands at 13 k-points): 10 s on 16 vCPUs (Intel Xeon).", "Together these used 15 vCPU-minutes."]}}